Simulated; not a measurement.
{"formula": "HgIn2Se4", "space_group": "I-4", "property": "Pockels effect", "method": {"name": "r²SCAN perturbation theory for χ⁽²⁾, the Raman tensors and the Born charges, and r²SCAN+rVV10 finite displacements for the vibrations at Γ, in a clamped cell at 0 K and at low optical frequency", "program": "The DFT code, with our own scripts for combining those by Veithen, Gonze and Ghosez's formula", "known_error": "In our tests on three crystals whose gaps in r²SCAN are under 1.5 eV, CdSe's r was 0.9 times the measured one, GaAs's 1.4 times, and CuCl's had the wrong sign."}, "notes": ["r is in Voigt's notation, with x, y and z along a, b and c. Symmetry gives the entries that aren't listed, and all change sign in the inverted crystal.", "Each largest value is over all polarisations of the light and directions of the field. The field's sense, which isn't given, is the one that makes r positive, and its parts' signs follow that.", "A field E changes the refractive index n by −n³rE/2.", "The tests that give the known error had no compound of Hg.", "The values leave out spin–orbit coupling.", "The remaining notes are on the crystal's structure and ground state.", "Without spin–orbit coupling, a narrow gap in r²SCAN+rVV10 of a compound of Sb, Te, Hg or Tl can be too wide as well as too narrow.", "With spin–orbit coupling a gap in r²SCAN+rVV10 is usually too narrow, so it needn't be nearer the real one than the gap without."], "values": {"largest_r_pm_per_V": 7.23, "largest_n3r_pm_per_V": 154, "largest_n3r_over_the_permittivity_along_the_field_pm_per_V": 12.1, "of_the_largest_r": {"light_polarised": "at θ = 50° from z and φ = −42° from x", "field": "at θ = 64° from z and φ = −42° from x", "electrons_part_pm_per_V": 4.94, "ions_part_pm_per_V": 2.29, "clamped_permittivity_along_the_field": 12.8, "vibrations_that_give_most": [{"frequency_cm-1": 43, "part_pm_per_V": 2.0, "kinetic_energy": "51% on Hg, 31% on Se and 19% on In"}]}, "r_pm_per_V": {"r41": -6.59, "r63": -5.23, "r51": 0.75, "r13": 0.6}, "electrons_parts_pm_per_V": {"r41": -4.31, "r63": -4.2, "r51": 0.59, "r13": 0.58}, "ions_parts_pm_per_V": {"r41": -2.28, "r63": -1.03, "r51": 0.16, "r13": 0.02}, "refractive_indices_for_light_polarised": {"across c": 2.787, "along c": 2.751}}, "structure": {"cell": {"a": 5.877, "c": 11.575}, "sites": [["Hg", "2a", 0, 0, 0], ["In", "2b", 0, 0, 0.5], ["In", "2c", 0, 0.5, 0.25], ["Se", "8g", 0.2217, 0.2674, 0.639]], "relaxed_in": "r²SCAN+rVV10", "starting_structure": "a measured one from the Crystallography Open Database"}, "ground_state": {"method": "r²SCAN+rVV10", "program": "dft", "energy_above_hull_meV_per_atom": 0, "magnetic_order": "none"}, "notes_on_the_results": {"notes": ["The electrons' response keeps r²SCAN's own gap, which is about 1.0 eV on its k-mesh, though a mesh can miss the band edges. The cell is clamped, as above its acoustic resonances, so the part that a piezoelectric strain adds is left out.", "The product n³r is largest for about the same light and field as r.", "The ratio of n³r to the clamped permittivity along the field is largest for about the same light and field as r."]}, "run_times": {"this_property": ["r²SCAN DFPT Raman tensors and χ⁽²⁾ with their ground state (7 atoms, 4×4×4 k-mesh, 9×9×9 k-mesh for the density and further k-points of its own for the field's response): 5.8 min on 16 vCPUs (AMD EPYC).", "r²SCAN+rVV10 finite-difference Γ-point phonons with their ground state (7 atoms, 128 k-points): 50 s on 16 vCPUs (AMD EPYC).", "r²SCAN DFPT permittivity and Born charges with their ground state (7 atoms, 128 k-points, 432-point k-mesh for the density and further k-points of its own for the field's response): 1.8 min on 16 vCPUs (AMD EPYC).", "Together these used 2.2 vCPU-hours."]}}